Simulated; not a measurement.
{"formula": "BiIn2GaS6", "space_group": "P2_1/m", "property": "point defect", "of": {"defect": "Ho on Bi's site"}, "method": {"name": "HSE06 supercell at one k-point, with the atoms held where r²SCAN+rVV10 left them after a search in PBEsol, and corrected for its size, with the 4f electrons of Ho held in the core, as many as Ho³⁺ has", "program": "VASP 6.6.1, with our DFT code for the band gap and the permittivities, and pydefect 0.10.1 for the correction", "known_error": "This sort of defect wasn't checked systematically, but donors' levels deeper than 0.1 eV were 0.3 eV from measured ones on average, and anion vacancies' 0.5 eV; any level at which the 4f shell of Ho gains or loses an electron is missing, and so is any charge that needs one."}, "notes": ["Charges from +4 to −2 were calculated, in a supercell of 60 atoms whose images lie 11.2 Å apart. There, at one mean-value k-point, away from Γ, VASP relaxed 23 defect structures with PBEsol, and then, with r²SCAN+rVV10, the best at each charge that the defect held. A relaxation stops, often at its first step in the second functional, once it is predicted to gain under 4 meV more in the first or 8 meV in the second, and that gain is counted. One that runs out of steps may have up to 50 meV left. The size correction (after Kumagai and Oba) uses a static permittivity of 13 to 25 by axis.", "The 4f electrons of Ho are held in the core, so any band edge, level or trapping that they would bring is left out.", "An electron that might trap itself beside it wasn't sought. This Ho has no valence electron left to give once the defect's charge is 0, so at +4 the further holes are on the host's atoms. Only the nearest neighbours are listed, so longer bonds may be left out.", "In such a compound of Bi, HSE06's gap may be too wide as well as too narrow, and the levels' depths err with it.", "The remaining notes are on the crystal's structure and ground state.", "Without spin–orbit coupling, the gap in r²SCAN+rVV10 of a compound of Pb, Bi or Po can be far wider than the real one, as it is in PbTe and Bi₂Te₃.", "With spin–orbit coupling a gap in r²SCAN+rVV10 is usually too narrow, so it needn't be nearer the real one than the gap without."], "caution": "Some of these results are doubtful; see the notes after them.", "structure": {"cell": {"a": 11.186, "b": 3.8, "c": 12.283, "beta": 116.81}, "sites": [["Bi", "2e", 0.0936, 0.25, 0.388], ["In", "2e", 0.2401, 0.25, 0.7764], ["In", "2e", 0.4498, 0.25, 0.3563], ["Ga", "2e", 0.6666, 0.25, 0.9058], ["S", "2e", 0.0109, 0.25, 0.7803], ["S", "2e", 0.2381, 0.25, 0.1309], ["S", "2e", 0.4584, 0.25, 0.7336], ["S", "2e", 0.6418, 0.25, 0.0769], ["S", "2e", 0.656, 0.25, 0.5688], ["S", "2e", 0.8593, 0.25, 0.396]], "relaxed_in": "r²SCAN+rVV10", "starting_structure": "a calculated one from the Materials Project"}, "values": {"host_band_gap_eV": 2.72, "stable_charges": null, "transition_levels": [{"charges": "+4/0", "above_valence_band_eV": null, "below_conduction_band_eV": null}]}, "ground_state": {"method": "r²SCAN+rVV10", "program": "our DFT code", "energy_above_hull_meV_per_atom": 0, "magnetic_order": "none"}, "notes_on_the_results": {"notes": ["VASP then ran HSE06 on four of the defect's structures and on the perfect cell, with the atoms held. Those are the states that were stable in r²SCAN or might become so, and the hybrid hasn't tested any other charge. The valence-band top is the perfect cell's highest level, moved by r²SCAN's step from its k-point to the true top, and the gap of 2.7 eV is HSE06's by our DFT code. These values leave out spin–orbit coupling, which narrows the ground state's gap by 0.31 eV.", "As the Fermi level rises through the gap, the defect's charge seems to go from +4 to 0. (+4/0) isn't settled: at a charge of +3, no state was found that holds its electron, but with a calculated band mass of 0.39 free-electron masses that would be bound too tightly for a hydrogen-like model. Whatever that state's energy, the charges +4 and +2 cross 0.67 eV above the valence-band top and 2.05 eV below the conduction-band bottom. The charge of 0 may not be stable at all, since the state at a charge of +3 may lie lower. No negative state was found to be stable in the gap.", "Counting from the valence-band top, the study from r²SCAN+rVV10's energies, in the same gap, has (+4/0) unsettled at 0.51 eV.", "At a charge of 0, it has 7 S at 2.73 to 2.91 Å, where Bi had 7 S at 2.66 to 3.22 Å, and lies 0.3 Å off the site. At a charge of +4, it has 6 S at 2.63 to 2.85 Å, where Bi had 7 S at 2.66 to 3.22 Å (of which 2 S are now 3.89 to 4.00 Å away), and lies 1.8 Å off the site, and one S atom has moved 2.1 Å towards the defect's site, and two S have formed a bond of 2.06 Å.", "These further numbers aren't settled. By HSE06's own states, at +4, +2, +1 and 0, (+4/0) lies 0.60 eV above the valence-band top."]}, "run_times": {"this_property": ["Our DFT code, r²SCAN single point, 2 runs (20 atoms): 8 s (24 k-points) and 22 s (84 k-points) on 4 vCPUs (AMD EPYC 9R45).", "Our DFT code, r²SCAN single point with band energies, 5 runs (20 atoms): from 17 s (24 k-points, bands at 45 k-points) to 27 s (24 k-points, bands at 57 k-points) on 4 vCPUs, summing to 1.8 min.", "Our DFT code, HSE06 single point with band energies (20 atoms, 20 k-points, bands at 5 k-points): 2.4 min on 32 vCPUs (AMD EPYC).", "Our DFT code, r²SCAN DFPT Γ-point phonons, permittivity and Born charges with their ground state (20 atoms, 40 k-points, further k-points of its own for the field's response): 2.2 min on 16 vCPUs (Intel Xeon).", "pydefect, finite-size charge corrections, 33 runs: 2 to 6 s each on 4 vCPUs, summing to 92 s.", "Its runs, timed or not, include those on the perfect crystal, and the semilocal search for the defect's structures."]}}